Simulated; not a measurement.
{"property": "XPS core-level shifts at a defect", "host": "zircon, ZrSiO₄", "formula": "ZrSiO4", "space_group": "I4_1/amd", "defect": "P on a site of Si next to P on a site of Si", "symbol": "P_Si–P_Si(0)", "charge": 0, "series": ["Core-level shifts of P in zircon, ZrSiO₄", "Core-level shifts of the host's atoms around a guest on a site of Si next to P on a site of Si in zircon, ZrSiO₄"], "method": "Every value is calculated by DFT, and not measured, in the plane-wave PAW program VASP 6.6.1. The cell has 180 sites, on a lattice from r²SCAN in our DFT code, with one mean-value k-point, a cutoff of 410 eV and the PAW files O, P_GW, Si_GW and Zr_sv. The start is the lowest state of this charge in an earlier search of many sites, shapes and spins, in r²SCAN and HSE06. Its relaxation is in the meta-GGA r²SCAN, as a closed shell. That state's bonds, charges and core levels are used to choose at most three atoms, within 5.5 Å of the defect. On that structure, r²SCAN, the screened hybrid HSE06 and the GGA PBEsol give each one's binding energy as the difference of two total energies (ΔSCF), without and with a whole core hole. Its electron leaves the cell, the valence electrons relax, and the atoms and the other core electrons are held. The hole has no spin, and there is no spin–orbit coupling. Such an energy holds a constant of the PAW file, so only its shift is given, from a reference in the same supercell. Our own code aligns each cell with the perfect one by its far atoms' core levels, and takes out the potential of a charged defect's images, as Kumagai and Oba's point charges (Phys. Rev. B 89, 195205) in the crystal's calculated static permittivity. Bader charges are from critic2, with the smooth valence density summed in the whole density's basins, so they can differ from all-electron ones. The warm-ups start from neutral atoms' density, which in a charged cell draws a harmless warning from VASP's mixer (BRMIX).", "definitions": "A positive shift is to a higher binding energy. It's that between two peaks of one sample, with one Fermi level, in the limit of few defects. A defect that moves the Fermi level also moves all the peaks together, which isn't counted. A charged defect's own potential is counted, with no screening by free carriers or by a nearby defect of the other sign. The initial-state part is from the Kohn–Sham core level in the ground state, and the screening part is the rest, which is negative where the electrons screen the hole better than at the reference. The final state is the one that an SCF with a closed shell reached, and there are no satellites, widths or intensities. Few atoms lie beside a dilute defect, so a shift doesn't show that its peak could be seen. A small v is a vacancy.", "lab_check": "This method missed its lab check, whose mark was a mean miss of 25%. On 36 shifts of a host's atom with one or two known bonds changed, r²SCAN's mean miss was 0.63 eV, or 56% of the measured shifts' mean size (59% in HSE06 and 52% in PBEsol). Of the 34 that were measured at 0.3 eV or more, it gave 33 the right sign and 1 almost no shift, but it gave the smaller shift of Si–H in silicon the wrong sign. All are lines of O, C, Si, Ge or As, so no metal's line was checked, and none was measured at a lone defect in a bulk crystal. They are of the same bond at a surface, at an interface or in a film, where its strain, screening and charge differ. Our shift was too large in 13 of the 14 where our defect was charged (mostly O–H), and too small in 15 of the 22 where it was neutral. On 6 shifts between two forms of a guest, mostly in heavily doped or implanted samples, r²SCAN's mean miss was 2.55 eV (89%), with every sign right. Most of that miss is from two shifts in SiO₂ between forms of opposite charge, which it made about 2.5 times too large.", "known_error": "In our tests in r²SCAN, a cell about twice as large moved 35 shifts at 16 charged defects by a mean 0.02 eV (1.5% of their mean size) and at most 0.08, and 12 shifts at 6 neutral ones by a mean 0.04 eV (6%) and at most 0.15, at a deep defect in silicon. A cutoff of 600 eV with harder PAW files for the light elements moved 20 shifts by a mean 0.01 eV (0.7%). Like atoms' core levels in the perfect cells differ by up to 0.04 eV, and mostly by under 0.01, so a shift of under 0.1 eV means little. Searching 61 defects again, with three times the random moves, found a lower state at 7 of their 183 stable charges (4%).", "notes": ["In our tests on a few gas molecules, the frozen core of this PAW file for P made P 2p shifts about 8% larger than all-electron ΔSCF's in PySCF."], "lines": [{"line": "P 2p", "atom": "P1", "which": "the defect's own P", "neighbours_in_r²SCAN": "3 O at 1.56 to 1.59 Å and 1 Si at 2.33 Å", "Bader_charge_in_r²SCAN_e": 2.3, "against": "the line of P_Si(+1) in the same crystal", "shift_eV": {"r²SCAN": -2.43, "HSE06": -2.43, "PBEsol": -2.22}, "agreement_between_methods": "The three methods agree on the sign. They span 0.21 eV, or 9% of their mean size.", "parts_in_r²SCAN_eV": {"initial_state": -2.08, "screening": -0.35}, "alignment_and_images_included_in_r²SCAN_eV": -0.24, "reference_sites_in_r²SCAN": [{"neighbours": "4 O at 1.54 Å", "Bader_charge_e": 3.75}]}, {"line": "P 2p", "atom": "P2", "which": "the defect's own P", "neighbours_in_r²SCAN": "4 O at 1.53 to 1.55 Å", "Bader_charge_in_r²SCAN_e": 3.75, "against": "the line of P_Si(+1) in the same crystal", "shift_eV": {"r²SCAN": -0.28, "HSE06": -0.28, "PBEsol": -0.27}, "agreement_between_methods": "The three methods agree on the sign. They span 0.01 eV, or 4% of their mean size.", "parts_in_r²SCAN_eV": {"initial_state": -0.28, "screening": 0.0}, "alignment_and_images_included_in_r²SCAN_eV": -0.24, "reference_sites_in_r²SCAN": [{"neighbours": "4 O at 1.54 Å", "Bader_charge_e": 3.75}]}, {"line": "O 1s", "atom": "O5", "which": "the O whose bonds the defect changes most, or one of several such, which is on or near a site of its own, 1.5 Å from the nearest part of the defect", "neighbours_in_r²SCAN": "1 P at 1.55 Å and 2 Zr at 2.21 to 2.37 Å", "Bader_charge_in_r²SCAN_e": -1.49, "against": "the line of O in the perfect crystal", "shift_eV": {"r²SCAN": 1.15, "HSE06": 1.17, "PBEsol": 1.08}, "agreement_between_methods": "The three methods agree on the sign. They span 0.09 eV, or 8% of their mean size.", "parts_in_r²SCAN_eV": {"initial_state": 0.97, "screening": 0.18}, "alignment_and_images_included_in_r²SCAN_eV": 0.01, "reference_sites_in_r²SCAN": [{"neighbours": "1 Si at 1.62 Å and 2 Zr at 2.13 to 2.28 Å", "Bader_charge_e": -1.48}]}], "structure_in_r²SCAN": {"shape": "One P lies between the sites, with 3 O at 1.56 to 1.59 Å and 1 Si at 2.33 Å. One P lies on a 4-fold site of Si, with 4 O at 1.53 to 1.55 Å. A 4-fold site of Si is empty, 1.12 Å from the P and 3.60 Å from the P. Those two atoms are 4.41 Å apart.", "largest_force_eV_per_Å": 0.02, "triplet_above_the_closed_shell_at_this_structure_and_k_point_eV": 3.75, "nearest_and_most_shifted_atoms": {"columns": "atom, x, y and z (Å from the defect's middle), Bader charge (e), and initial-state shift (eV; O 1s, P 2p, Si 2p and Zr 3d) from its own site in the perfect crystal, or for one of the defect's own atoms from its reference", "rows": ["P1 0.001 1.770 -0.184 +2.30 -2.08", "P2 -0.001 -2.524 0.835 +3.75 -0.28", "O3 1.190 -2.532 -0.132 -1.49 +0.78", "O4 -1.190 -2.533 -0.135 -1.49 +0.79", "O5 0.000 -1.351 1.846 -1.49 +0.97", "O6 -0.004 -3.712 1.833 -1.49 +0.90", "O7 0.004 1.965 -1.732 -1.47 +0.62", "O8 -1.178 0.891 0.431 -1.45 +0.48", "O9 1.181 0.894 0.433 -1.45 +0.48", "O10 0.001 -0.556 -1.898 -1.19 -1.47", "Si11 -0.001 3.883 0.786 +3.14 +0.03", "O12 -0.003 2.856 2.123 -1.43 -0.01", "O13 1.253 4.220 -0.262 -1.46 -0.22", "O14 -1.254 4.223 -0.256 -1.46 -0.24", "Zr15 0.003 0.772 2.451 +2.72 +0.20", "Zr16 -0.001 0.643 -3.552 +2.75 -0.46", "Zr17 -0.002 -2.451 -2.236 +2.69 -0.66"]}, "references": {"P_Si(+1)": "One P lies on a 4-fold site of Si, with 4 O at 1.54 Å."}, "primitive_cell_Å": ["3.3114 3.3114 2.9940", "-3.3114 -3.3114 2.9940", "3.3114 -3.3114 -2.9940"], "supercell_matrix": [[-3, -2, -2], [2, 0, -1], [0, -1, 2]], "nearest_image_Å": 13.8}, "run_times": ["r²SCAN relaxation in VASP, with core levels and a triplet's single point, 2 runs (180 atoms): 1,321 to 2,299 s each on 16 vCPUs (AMD EPYC, Intel Xeon).", "r²SCAN relaxation of the perfect cell in VASP, with core levels (180 atoms): 726 s on 16 vCPUs (AMD EPYC).", "r²SCAN single point in VASP, and its Bader charges in critic2, 3 runs (180 atoms): 317 to 712 s each on 16 vCPUs (AMD EPYC, Intel Xeon).", "r²SCAN single points without a core hole and with each, in VASP, from a semilocal warm-up, 3 runs (180 atoms): 641 to 1,434 s each on 16 vCPUs (AMD EPYC).", "HSE06 single point without a core hole, in VASP, from a semilocal warm-up, 3 runs (180 atoms): 1,585 to 2,483 s each on 16 vCPUs (AMD EPYC).", "HSE06 single point with a core hole, in VASP, from a semilocal warm-up, 5 runs (180 atoms): 1,510 to 2,102 s each on 16 vCPUs (AMD EPYC, Intel Xeon).", "PBEsol single points without a core hole and with each, in VASP, from a semilocal warm-up, 3 runs (180 atoms): 291 to 477 s each on 16 vCPUs (AMD EPYC, Intel Xeon).", "PBEsol single point without a core hole, in VASP, from a semilocal warm-up (180 atoms): 254 s on 16 vCPUs (AMD EPYC)."]}